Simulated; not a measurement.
{"formula": "UTe2I2", "space_group": "C2/m", "property": "effective masses", "method": {"name": "r²SCAN+rVV10 without spin–orbit coupling or phonons, as the bare bands' conductivity masses, averaged over each edge's carriers at 300 K", "program": "The DFT code and BoltzTraP2 26.3.1"}, "notes": ["The layers lie in the ab plane.", "A carrier's mass is the harmonic mean over directions.", "The distance to the next band is the least at one k-point, among the states within 0.1 eV of the edge.", "The moments are held in their order, which a real crystal may have lost at 300 K. Another order, even of nearly the same energy, can halve or double a heavy mass.", "In reality an actinide's 5f bands are much changed by spin–orbit coupling and by correlation, which are left out, so the figures for any edge that is made of them are only a rough guide.", "The remaining notes are on the crystal's structure and ground state.", "A partly filled 5f shell has several states in r²SCAN, and a calculation can end in one that is up to 0.1 eV per atom above the lowest, with another gap and another ranking of the magnetic orders.", "The ground state's moments on uranium are the spins alone, without the orbital moments that spin–orbit coupling brings. The real moments on uranium, and their order, may be quite different, or they may vanish.", "r²SCAN puts the filled 5f levels of uranium too high and the empty ones too low, so the real gap may be much wider than r²SCAN's, as it was by 1.5 to 2 eV in our tests of three dioxides.", "r²SCAN+rVV10 can choose the wrong magnetic order, or give one to a crystal that really has none."], "caution": "Some of these results are doubtful; see the notes after them.", "structure": {"cell": {"a": 7.605, "b": 14.192, "c": 7.727, "beta": 111.9}, "sites": [["U", "4g", 0, 0.1434, 0], ["Te", "4i", 0.1303, 0, 0.3387], ["Te", "4i", 0.3415, 0, 0.1236], ["I", "8j", 0.2282, 0.2071, 0.748]], "relaxed_in": "r²SCAN+rVV10", "starting_structure": "a calculated one, made by putting other elements into a structure from the Materials Project or the Crystallography Open Database and relaxing it with the learned potential PET-OMat"}, "values": {"electron_mass_mₑ": 8.3, "electron_masses_by_direction_mₑ": {"at 7° from [101]": 3.9, "at 6° from [10−1]": 12, "along b": 46}, "electron_mass_within_layers_mₑ": 11, "electron_density_of_states_mass_mₑ": 8.6, "effective_density_of_conduction_states_at_300_K_per_cm3": 6.3e+20, "distance_to_the_next_conduction_band_of_its_spin_eV": 0.0, "hole_mass_mₑ": 8.1, "hole_masses_by_direction_mₑ": {"at 14° from the normal to the bc plane": 5.2, "at 14° from c": 7.2, "along b": 24}, "hole_mass_within_layers_mₑ": 9.3, "hole_density_of_states_mass_mₑ": 8.0, "effective_density_of_valence_states_at_300_K_per_cm3": 5.7e+20, "distance_to_the_next_valence_band_of_its_spin_eV": 0.0}, "ground_state": {"method": "r²SCAN+rVV10", "program": "dft", "energy_above_hull_meV_per_atom": 7, "magnetic_order": "antiferromagnetic"}, "notes_on_the_results": {"notes": ["The gap of these bands, 0.78 eV, is well under HSE06's, 1.51, so their edges may be other states than the real ones, or have other shapes.", "The magnetic cell is twice as large as the crystal's primitive cell. That folds the bands, so the next band can be the same one, brought from another wavevector.", "The remaining notes are on the crystal's structure and ground state.", "The ground state's band edges weren't searched for again with spin–orbit coupling, so its gap with that may be too wide."], "on_the_method": {"known_error": "We have no test on magnets or on bands as narrow as its electrons' and holes', whose masses depend strongly on the functional, and whose real carriers often hop as small polarons."}}, "run_times": {"this_property": ["r²SCAN+rVV10 single point with band energies, 6 runs (20 atoms, 60 k-points, spin-polarised): from 37 s (bands at 1 k-point) to 4.7 min (bands at 320 k-points) on 16 vCPUs, summing to 16 min.", "BoltzTraP2, band interpolation and Boltzmann transport (20 atoms, 28 bands, 329 irreducible k-points): 6 s on 4 vCPUs (Intel Xeon).", "Together these used 4.3 vCPU-hours."]}}